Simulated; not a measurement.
{"film": "amorphous In–Ga–Zn oxide (In:Ga:Zn = 1:1:4)", "defect": "an oxygen vacancy", "method": "Plane-wave PAW DFT in VASP 6.6.1, with the potentials In_d, Ga_d_GW, Zn, O and H, at 450 eV, in a periodic amorphous cell of about 72 metal atoms, made self-consistent at the one k-point (¼, ¼, ¼). Each run begins with a rough one in PBEsol, which in a charged cell gives a BRMIX warning, as it starts from neutral atoms. Every run is a single point at a structure that r²SCAN relaxed in our DFT code, in a cell that a learned potential had quenched. A defect's structure is a minimum from a search about one site. It needn't be the lowest there, nor its charge the stable one. The cell has one defect for about 100 O, and a uniform background cancels any charge. Its O are matched to the perfect film's by the least movement, which also names any vacant site, and a distance from the defect is from the nearest of that site and its H. r²SCAN and LAK are meta-GGAs, and HSE06 is a screened hybrid. A quadrupole coupling, as NMR sees it, is C_Q = eQV_zz/h, where V_zz is the largest principal value in size of the electric field gradient at the nucleus, with the atoms at rest and no spin. η is that tensor's asymmetry, from 0 to 1, and near 1 the sign of C_Q means little. Q is 2.85783 for ²H, −25.58 for ¹⁷O, 772 for ¹¹⁵In, 107 for ⁷¹Ga and 122 for ⁶⁷Zn, in mb (Pyykkö, Mol. Phys. 116, 1328, 2018), the last good to 8%. The cores are frozen, so their polarisation is left out. The atoms described are any H, any hydroxyl's O, the nearest metal to any H on metal and, where electrons are trapped, the nearby metal or pair of metals whose spheres gain most s electrons in r²SCAN. Beside an H, those must also match the metals that hold the electrons in our DFT code. If that leaves no O or no metal, the most changed one is added, which is that within 4 Å whose 1s level the defect moves most, up or down. In, Ga and Zn count as bonded to O within 2.65, 2.35 and 2.5 Å, and to H within 2.45, 2.2 and 2.25, and H to O within 1.3.", "film's_making": "The film is modelled by 6 cubic, periodic and stoichiometric cells of 156 atoms, with no surface and no hydrogen of their own. A learned potential cooled each from a melt, at 10 K/ps from 1,900 to 700 K, at no pressure. 2 more of this film's cells were dropped for beginning to crystallise. r²SCAN relaxed the cells to zero pressure, though a cube keeps a shear stress of about 1 GPa, and aged them: it put a vacancy (neutral, and +2) or a proton at each O, or a hydride beside each metal atom, relaxed, undid that and relaxed again, and kept any form that was over 0.04 eV lower with no O–O or metal–metal bond. A wider search can still find lower ones. A sputtered or ALD film isn't made so, and its structure may differ.", "known_errors": "Against PySCF's r²SCAN with all electrons in 11 small molecules, the gradients at In, Ga and Zn were on average 10 to 12% too small with the usual potentials, and 2 to 4% with semicore ones, which free the next s and p shells. With either they were about 4% too small at O, and 3% too large at H. In four cells of amorphous InGaZnO₄, semicore potentials raised In's by 10%, Ga's by 9% and Zn's by 4%. No value here is corrected for that. In five defects' cells with the usual potentials, a cutoff of 600 eV or four k-points moved an element's in r²SCAN by under 1% on average. No larger cell was tried, and no second code has repeated a film.", "lab_check": "Against seven measured couplings of Zn, Ga and O in crystalline oxides and hydroxides, r²SCAN's median miss was 20%, which misses our bar of 15%, LAK's 20% and HSE06's 18%. r²SCAN's were 20 to 26% too small at three Ga, 43% at the one Zn, and up to 17% too large at three O. With semicore potentials, which we tried afterwards, its median miss was 18%. We found none at In or H, or in a film.", "series": "Quadrupole couplings: oxygen vacancies in amorphous In–Ga–Zn oxide (In:Ga:Zn = 1:1:4)", "cell": {"name": "cell 5, site 107", "atoms_with_no_defect": "In12 Ga12 Zn48 O84", "side_Å": 12.55, "film's_density_g/cm³": 5.7}, "charge": "+2", "metals_about_the_vacant_site_in_the_perfect_film": "InGaZn2", "atoms_within_4_Å_of_the_defect_or_described_below,_by_their_numbers_in_this_cell,_xyz_in_Å": "the vacant site: 0.00 0.00 0.00; Zn 68: 2.46 -0.67 -0.22; O 116: 0.89 -2.22 -0.96; In 3: -0.98 -1.71 -1.73; Ga 15: -0.45 2.70 0.07; O 103: -2.05 1.90 0.29; Zn 28: 1.21 0.77 2.46; O 85: 0.06 2.40 -1.67; O 95: -2.66 -0.75 -1.07; O 140: 2.35 -0.61 1.74; O 146: 2.73 1.14 -0.83; O 107: 0.70 2.65 1.55; Ga 13: -3.13 0.50 0.13; O 122: -0.70 -2.41 1.95; O 99: -0.57 -0.54 -3.32; O 111: -0.60 0.88 3.24; In 9: 0.30 -3.57 0.61; O 87: -3.29 -0.23 1.81; Zn 62: -2.59 -2.01 1.92", "nuclei": [{"nucleus": "¹⁷O of atom 107", "is": "the most changed O within 4 Å", "neighbours_(and_how_many_O_each_metal_has)": "Ga at 1.87 Å (4 O), Zn at 2.00 Å (4 O), Zn at 2.07 Å (4 O), Zn at 2.15 Å (4 O)", "from_the_defect_Å": 3.15, "in_the_perfect_film": "Ga at 1.86 Å (4 O), Zn at 1.95 Å (4 O), Zn at 1.95 Å (4 O)", "moved_from_there_Å": 0.49, "in_the_perfect_film_in_r²SCAN": {"C_Q_MHz": 5.71, "η": 0.86}, "C_Q_MHz": {"r²SCAN": -2.68, "LAK": -2.57, "HSE06": -2.77}, "η": {"r²SCAN": 0.42, "LAK": 0.42, "HSE06": 0.42}}, {"nucleus": "¹¹⁵In of atom 3", "is": "the most changed metal within 4 Å", "neighbours": "O at 2.02, 2.05, 2.09 and 2.12 Å; nearest metal Zn at 3.06 Å", "from_the_defect_Å": 2.63, "in_the_perfect_film": "O at 2.05, 2.09, 2.14, 2.18 and 2.26 Å; nearest metal Zn at 3.07 Å", "moved_from_there_Å": 0.48, "in_the_perfect_film_in_r²SCAN": {"C_Q_MHz": -138, "η": 0.94}, "C_Q_MHz": {"r²SCAN": 274, "LAK": 268, "HSE06": 287}, "η": {"r²SCAN": 0.37, "LAK": 0.37, "HSE06": 0.38}}], "other_atoms_within_4_Å": {"columns": "the atom (and its neighbours), its distance from the defect in Å, C_Q in MHz in the perfect film in r²SCAN, the same here in r²SCAN, LAK and HSE06, and η here in r²SCAN", "rows": ["Zn 68 (4 O, was 5 O) 2.56 -16.8 28.7 29.3 29.4 0.12", "O 116 (In2Zn2) 2.58 2.89 -3.03 -2.77 -3.20 0.27", "Ga 15 (4 O) 2.73 4.5 17.8 17.8 18.5 0.29", "O 103 (Ga2Zn) 2.81 -3.75 -4.99 -4.63 -5.24 0.89", "Zn 28 (4 O) 2.85 -16.7 -24.0 -24.3 -25.1 0.67", "O 85 (InGaZn2) 2.93 -2.41 4.08 -3.82 4.23 0.95", "O 95 (InGaZn) 2.97 3.50 4.51 4.18 4.73 0.78", "O 140 (Zn4) 2.99 2.57 1.91 1.75 1.99 0.41", "O 146 (InZn2) 3.07 5.37 5.51 5.03 5.79 0.81", "Ga 13 (4 O) 3.17 -12.1 17.2 17.2 17.9 0.38", "O 122 (In2Zn, was In2Zn2) 3.18 -2.73 4.16 3.76 4.42 0.96", "O 99 (In2Zn2) 3.41 2.71 3.49 3.16 3.73 0.16", "O 111 (In2Zn2) 3.41 2.22 -3.01 -2.82 -3.10 0.64", "In 9 (4 O) 3.63 -183 234 232 251 0.37", "O 87 (InGa2Zn, was InGaZn) 3.76 4.93 -2.54 -2.42 -2.65 0.40", "Zn 62 (4 O) 3.80 -25.5 29.9 30.3 30.2 0.27"]}, "run_times": ["r²SCAN ground state, with core levels and field gradients, in VASP, 2 runs (155 to 156 atoms): 518 to 602 s each on 16 vCPUs (AMD EPYC).", "LAK ground state, with core levels and field gradients, in VASP (155 atoms): 909 s on 16 vCPUs (AMD EPYC).", "HSE06 ground state, with core levels and field gradients, in VASP (155 atoms): 3,152 s on 16 vCPUs (AMD EPYC)."]}